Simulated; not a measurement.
{"formula": "Rb3Mn2GeCl9", "space_group": "P-3m1", "property": "effective masses", "method": {"name": "r²SCAN+U+rVV10 without spin–orbit coupling or phonons, as the bare bands' conductivity masses, averaged over each edge's carriers at 300 K", "program": "The DFT code and BoltzTraP2 26.3.1", "known_error": "We have no test on magnets, whose masses depend strongly on the functional and the U."}, "notes": ["A carrier's mass is the harmonic mean over directions.", "The distance to the next band is the least at one k-point, among the states within 0.1 eV of the edge.", "The moments are held in their order, which a real crystal may have lost at 300 K. Another order, even of nearly the same energy, can halve or double a heavy mass.", "These masses can depend strongly on the U, and with the same U two codes differed by a quarter in one of our tests. Real carriers in such a crystal may hop as small polarons, which are left out.", "The remaining notes are on the crystal's structure and ground state.", "In our tests on five chlorides and bromides, the gap in r²SCAN with a U was up to 1.5 eV too narrow.", "r²SCAN+U+rVV10 can choose the wrong magnetic order, or give one to a crystal that really has none."], "structure": {"cell": {"a": 7.197, "c": 8.822}, "sites": [["Rb", "1a", 0, 0, 0], ["Rb", "2d", "1/3", "2/3", 0.3335], ["Mn", "2d", "1/3", "2/3", 0.8384], ["Ge", "1b", 0, 0, 0.5], ["Cl", "3e", 0.5, 0, 0], ["Cl", "6i", 0.1702, 0.8298, 0.6719]], "relaxed_in": "r²SCAN+U+rVV10 (U = 1.7 eV on Mn)", "starting_structure": "a calculated one from the Alexandria database"}, "values": {"electron_mass_mₑ": 0.61, "electron_masses_by_direction_mₑ": {"in the ab plane": 0.51, "along c": 0.98}, "electron_density_of_states_mass_mₑ": 0.59, "effective_density_of_conduction_states_at_300_K_per_cm3": 1.1e+19, "conduction_bottom_at": "A", "distance_to_the_next_conduction_band_of_its_spin_eV": 0.56, "hole_mass_mₑ": 1.3, "hole_masses_by_direction_mₑ": {"in the ab plane": 0.94, "along c": 6.5}, "hole_density_of_states_mass_mₑ": 2.2, "effective_density_of_valence_states_at_300_K_per_cm3": 8.2e+19, "valence_top_at": "K", "distance_to_the_next_valence_band_of_its_spin_eV": 0.98}, "ground_state": {"method": "r²SCAN+U+rVV10", "program": "dft", "energy_above_hull_meV_per_atom": 22, "magnetic_order": "antiferromagnetic"}, "run_times": {"this_property": ["r²SCAN+U+rVV10 single point with band energies, 5 runs (15 atoms, 135 k-points, spin-polarised): from 28 s (bands at 24 k-points) to 2.4 min (bands at 320 k-points) on 16 vCPUs (Intel Xeon), summing to 6.8 min.", "BoltzTraP2, band interpolation and Boltzmann transport (15 atoms, 4 bands, 384 irreducible k-points): 3 s on 4 vCPUs (AMD EPYC).", "Together these used 1.8 vCPU-hours."]}}